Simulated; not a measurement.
{"formula": "C14H26N2O10", "space_group": "P1", "property": "relaxed structure and formation energy", "method": {"name": "r²SCAN+rVV10", "program": "dft", "known_error": "On molecular and organic crystals with hydrogen in our tests, none with a Hubbard U, it put 14 formation energies 0.1 eV per atom below their measured enthalpies, and made volumes 5% too small, on average. Its competing phases and elements may have used any of our builds. Put on one zero, their energies agreed within 0.13 meV per atom in nine of ten, but about one magnetic run in fifty ended in another state."}, "notes": ["The hull is built from a list of measured and predicted phases of these elements, in the same method. Most of those were relaxed by a learned potential and then loosely by DFT, which in a few left the potential's cell as it was.", "The formation energy leaves out zero-point energy, which matters with so much hydrogen, and in our tests those of compounds rich in N–H bonds lay 0.06 to 0.19 eV per atom below their measured enthalpies.", "The cohesive energy is relative to free atoms, and not to free molecules.", "An organic compound can lie far above the hull and still keep, since its bonds change only over high barriers.", "The groups are judged by their atoms' distances, and leave out bonds to metals.", "A label such as C1 counts that element's sites, in the structure's order.", "The formation energy is relative to graphite, H₂ molecules, O₂ molecules and N₂ molecules.", "Our list of phases has no other structure of this formula, so none was compared.", "In a crystal of molecules, the gap in r²SCAN+rVV10 was typically 35 to 45% narrower than by G₀W₀ in our tests."], "structure": {"cell": {"a": 5.803, "b": 7.497, "c": 10.626, "alpha": 69.17, "beta": 73.63, "gamma": 86.11}, "sites": [["C", "1a", 0, 0, 0], ["C", "1a", 0.0017, 0.9561, 0.6976], ["C", "1a", 0.188, 0.0521, 0.8592], ["C", "1a", 0.2089, 0.9341, 0.7643], ["C", "1a", 0.2173, 0.2934, 0.2377], ["C", "1a", 0.288, 0.6352, 0.1741], ["C", "1a", 0.332, 0.1024, 0.2575], ["C", "1a", 0.5228, 0.4016, 0.314], ["C", "1a", 0.5729, 0.8688, 0.3887], ["C", "1a", 0.6366, 0.2094, 0.336], ["C", "1a", 0.6797, 0.4288, 0.839], ["C", "1a", 0.6965, 0.5512, 0.6854], ["C", "1a", 0.8767, 0.4958, 0.5723], ["C", "1a", 0.88, 0.4743, 0.8926], ["H", "1a", 0.0854, 0.2947, 0.3337], ["H", "1a", 0.1065, 0.4877, 0.6739], ["H", "1a", 0.164, 0.2014, 0.8005], ["H", "1a", 0.1343, 0.3288, 0.1522], ["H", "1a", 0.2062, 0.7814, 0.8272], ["H", "1a", 0.1503, 0.6329, 0.2688], ["H", "1a", 0.1942, -0.0083, 0.2889], ["H", "1a", 0.2066, 0.6571, 0.0894], ["H", "1a", 0.3607, 0.049, 0.882], ["H", "1a", 0.3232, 0.0409, 0.4641], ["H", "1a", 0.3272, 0.4583, 0.8857], ["H", "1a", 0.3904, 0.4055, 0.409], ["H", "1a", 0.4272, 0.7446, 0.1434], ["H", "1a", 0.4333, 0.7568, 0.4286], ["H", "1a", 0.4633, 0.1009, 0.1613], ["H", "1a", 0.5592, -0.0307, 0.6978], ["H", "1a", 0.5342, 0.453, 0.109], ["H", "1a", 0.5211, 0.5456, 0.6685], ["H", "1a", 0.6726, 0.8482, 0.4649], ["H", "1a", 0.662, 0.5117, 0.2815], ["H", "1a", 0.6938, 0.8723, 0.2886], ["H", "1a", 0.699, 0.2775, 0.8475], ["H", "1a", 0.7138, 0.1736, 0.4239], ["H", "1a", 0.7365, 0.6998, 0.6688], ["H", "1a", 0.7732, 0.2083, 0.2417], ["H", "1a", 0.7878, 0.9113, 0.9204], ["O", "1a", 0.0425, -0.0082, 0.5696], ["O", "1a", 0.0375, 0.0356, 0.0962], ["O", "1a", 0.0927, 0.4965, 0.8098], ["O", "1a", 0.0995, 0.4718, 0.5819], ["O", "1a", 0.4247, -0.0115, 0.6555], ["O", "1a", 0.459, 0.4528, 0.9283], ["O", "1a", 0.7897, 0.9289, 0.7814], ["O", "1a", 0.7941, 0.9194, 0.0156], ["O", "1a", 0.8226, 0.4802, 0.4738], ["O", "1a", 0.8319, 0.482, 0.0117], ["N", "1a", 0.4003, 0.4465, 0.2011], ["N", "1a", 0.4567, 0.0554, 0.3694]], "relaxed_in": "r²SCAN+rVV10", "before_relaxation": {"source": "a measured one from the Crystallography Open Database", "space_group": "P1", "cell": {"a": 5.876, "b": 7.875, "c": 10.617, "alpha": 70.35, "beta": 74.5, "gamma": 87.44}, "sites": [["C", "1a", 0, 0, 0], ["C", "1a", 0.0008, 0.9859, 0.6888], ["C", "1a", 0.1835, 0.0602, 0.8599], ["C", "1a", 0.2012, 0.9562, 0.7608], ["C", "1a", 0.2366, 0.301, 0.2329], ["C", "1a", 0.3156, 0.6247, 0.1731], ["C", "1a", 0.3423, 0.12, 0.2541], ["C", "1a", 0.5371, 0.3998, 0.3154], ["C", "1a", 0.5718, 0.896, 0.3882], ["C", "1a", 0.6423, 0.2187, 0.3374], ["C", "1a", 0.7014, 0.4442, 0.8321], ["C", "1a", 0.7189, 0.5676, 0.6826], ["C", "1a", 0.8949, 0.5231, 0.5657], ["C", "1a", 0.8998, 0.4783, 0.8902], ["H", "1a", 0.1156, 0.2978, 0.3163], ["H", "1a", 0.1223, 0.5138, 0.647], ["H", "1a", 0.1554, 0.1844, 0.8114], ["H", "1a", 0.1625, 0.3284, 0.1574], ["H", "1a", 0.2024, 0.8271, 0.8123], ["H", "1a", 0.207, 0.6301, 0.257], ["H", "1a", 0.2186, 0.0285, 0.277], ["H", "1a", 0.2332, 0.6438, 0.103], ["H", "1a", 0.3372, 0.0607, 0.8774], ["H", "1a", 0.3517, 0.0679, 0.4473], ["H", "1a", 0.381, 0.4783, 0.8824], ["H", "1a", 0.4222, 0.3995, 0.4003], ["H", "1a", 0.4396, 0.7166, 0.1418], ["H", "1a", 0.4506, 0.8024, 0.4172], ["H", "1a", 0.4555, 0.1208, 0.1686], ["H", "1a", 0.525, 0.0061, 0.6883], ["H", "1a", 0.5306, 0.4451, 0.1217], ["H", "1a", 0.5634, 0.5678, 0.6672], ["H", "1a", 0.6547, 0.8744, 0.4584], ["H", "1a", 0.6605, 0.4915, 0.2928], ["H", "1a", 0.6808, 0.8962, 0.3028], ["H", "1a", 0.7069, 0.319, 0.8336], ["H", "1a", 0.713, 0.1909, 0.4143], ["H", "1a", 0.7578, 0.6895, 0.6753], ["H", "1a", 0.7664, 0.2227, 0.255], ["H", "1a", 0.7903, 0.9346, 0.9331], ["O", "1a", 0.0426, 0.0209, 0.5629], ["O", "1a", 0.0442, 0.0121, 0.1022], ["O", "1a", 0.1068, 0.504, 0.8105], ["O", "1a", 0.1112, 0.4967, 0.5767], ["O", "1a", 0.4148, 0.0085, 0.654], ["O", "1a", 0.4856, 0.4623, 0.9225], ["O", "1a", 0.7919, 0.9658, 0.7694], ["O", "1a", 0.7926, 0.9405, 0.0085], ["O", "1a", 0.8423, 0.5185, 0.4657], ["O", "1a", 0.8506, 0.4751, 0.0123], ["N", "1a", 0.4194, 0.444, 0.2003], ["N", "1a", 0.4623, 0.0739, 0.3671]]}}, "values": {"formation_energy_eV_per_atom": -0.528, "energy_above_hull_meV_per_atom": 146, "cohesive_energy_eV_per_atom": 4.5, "band_gap_eV": 5.19, "gap_is_direct": false, "least_direct_gap_eV": 5.2, "density_g_per_cm3": 1.53, "volume_Å3_per_atom": 7.97, "magnetic_order": "none", "covalent_groups_of_non_metals_per_formula_unit": {"C4H5O5": 2, "C6H16N2": 1}, "dimensions_of_bonding": 0, "is_polar": true, "nearest_neighbours_Å": {"H–O": 0.98, "H–N": 1.05, "C–H": 1.08, "C–O": 1.22}, "neighbours": {"C1, C2, C13 and C14": "2 O at 1.22 to 1.32 Å (121 to 124° apart) and 1 C at 1.52 to 1.54 Å", "C3 and C12": "2 H at 1.09 Å (106 to 107° apart) and 2 C at 1.52 to 1.54 Å (C–C–C 118 to 121°)", "C4 and C11": "1 H at 1.10 to 1.11 Å, 1 O at 1.41 Å and 2 C at 1.53 to 1.54 Å", "C5, C7, C8 and C10": "2 H at 1.09 Å (109 to 111° apart), 1 N at 1.49 Å and 1 C at 1.51 Å (N–C–C 110 to 112°)", "C6 and C9": "3 H at 1.08 to 1.09 Å and 1 N at 1.48 Å", "H1, H3, H4, H5, H6, H7, H8, H9, H12, H13, H14, H15, H18, H19, H20, H21, H22, H23, H24 and H25": "1 C at 1.08 to 1.11 Å", "H2 and H26": "1 O at 1.04 to 1.05 Å, facing 1 O at 1.43 to 1.45 Å (O–H···O 172 to 174°)", "H10 and H17": "1 N at 1.05 to 1.06 Å, facing 1 O at 1.67 to 1.73 Å (N–H···O 151 to 153°)", "H11": "1 O at 0.98 Å, facing 1 O at 1.73 Å (O–H···O 173°)", "H16": "1 O at 0.98 Å, facing 1 O at 1.76 Å (O–H···O 177°)", "O1, O2, O3, O7, O9 and O10": "1 C at 1.22 to 1.28 Å", "O4, O5, O6 and O8": "1 H at 0.98 to 1.05 Å and 1 C at 1.32 to 1.41 Å", "N1 and N2": "1 H at 1.05 to 1.06 Å and 3 C at 1.48 to 1.49 Å"}, "lowest_mixture_of_other_formulas": [{"formula": "H2O", "space_group": "R-3", "share_of_atoms": 0.462, "formation_energy_eV_per_atom": -1.067, "structure_is_from": "the Materials Project"}, {"formula": "NH3·H2O", "space_group": "Pbca", "share_of_atoms": 0.269, "formation_energy_eV_per_atom": -0.675}, {"formula": "C", "share_of_atoms": 0.269}], "energy_above_that_mixture_meV_per_atom": 146}, "measured": ["Measured at an unlisted temperature: a = 5.876 Å, b = 7.875 Å, c = 10.617 Å, α = 70.35°, β = 74.50° and γ = 87.44° (Farrell et al., Acta Crystallographica, Section B, 2002; COD 2103126). The relaxed volume is 7.0% smaller. In the measured cell, the relaxed fractional coordinates put the farthest atom 0.32 Å from its measured place."], "notes_on_the_results": {"notes": ["DFT reaches this structure both by itself and after a learned potential has taken the relaxation's first steps. No distortion of lower symmetry was looked for, except any that an order of spins or orbitals brings, so the crystal may be unstable against one.", "Its volume ends 7% smaller than in the measured structure from which it began. The calculation leaves out thermal and zero-point expansion.", "The strongest bonds, judged by their lengths, form separate C₆H₁₆N₂ and C₄H₅O₅ groups, and the shortest contact between those is H–O at 1.67 Å. Between atoms other than H it is O–N at 2.66 Å.", "No moments survive from a start with parallel spins.", "The band gap is indirect, from the zone-boundary point k = (0.5, −0.5, 0) to the zone-boundary point k = (0.5, 0, 0). The least direct gap lies at the zone-boundary point k = (0.5, −0.5, 0). Here k is in the reciprocal axes of the conventional cell."]}, "run_times": {"relaxation_and_ground_state": ["The learned potential PET-MAD, first guess at the structure, which DFT may not use (52 atoms): 31 s on 4 vCPUs (Intel Xeon).", "r²SCAN+rVV10 single point, 2 runs (52 atoms, 24 k-points, spin-polarised): 15 to 17 s each on 16 vCPUs (AMD EPYC).", "r²SCAN+rVV10 relaxation, 5 runs (52 atoms): from 16 s (36 k-points, 2 steps) to 35 s (24 k-points, 13 steps) on 16 vCPUs (AMD EPYC), summing to 2.1 min.", "r²SCAN+rVV10 single point with band energies, 2 runs (52 atoms, 36 k-points): 27 s (bands at 55 k-points) and 40 s (bands at 115 k-points) on 16 vCPUs (AMD EPYC).", "Together these used 62 vCPU-minutes."]}}